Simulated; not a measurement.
{"step": "Ti(N(CH3)2)4* + H* → Ti(N(CH3)2)3* + HN(CH3)2*", "face": "C49-TiSi₂(021)", "about": "Part of a network of reactions for the thermal atomic layer deposition of TiSi2 on itself. The slab was cut from the crystal at rev-vdW-DF2's lattice (a = 3.537, b = 13.585, c = 3.572 Å), and is 8.6 Å thick, with its lowest 56% of atoms held and Si outermost. In rev-vdW-DF2 it had the lowest surface energy, by only 0.1%, of 34 endings of 9 low-index faces that aren't polar, each in its smallest cell, at chemical potentials midway between those of the film's equilibria with its two neighbouring solids. In rev-vdW-DF2's tests of this slab with Cl, CO and an adatom, a finer k-mesh than the energies' moved an energy of adsorption by up to 0.010 eV (0.7%), a wider cell (where the site was the same) by 0.01 eV (0.8%), and more held layers by 0.04 eV (3.3%), where the percentages are of those energies' mean size. By rev-vdW-DF2's static energies this ending would take up more Si even at the film's Si-poor limit, so a lone fragment here binds to a face that would probably be partly covered. The solid TiSi2 of a cycle's reactions is the usual form, against which this one's static energy is -0.015 eV an atom in rev-vdW-DF2. The film is taken to be this form of the crystal, though it may grow in another, or be amorphous.", "method": "Plane-wave PAW DFT in our DFT code. rev-vdW-DF2 made the structures and vibrations, from starts that learned potentials proposed, and r²SCAN+rVV10, optB88-vdW and RPBE are single points on those structures. optB88-vdW is close kin to rev-vdW-DF2, so their agreement shows little, and RPBE has no dispersion, so it binds large fragments too weakly. A star marks what is adsorbed. Each fragment is alone in its cell on a clean face, where a film that grows is crowded and rough. Energies are electronic, with no zero-point energy unless they say so. The slab is Ti42Si84, with its lowest 70 atoms held, in a cell of 1.90 nm² by 27.5 Å, with a dipole correction. Its k-mesh is 2×2 shifted for structures and 2×2 shifted for energies, which are extrapolated from a Gaussian smearing of 0.2 eV. Each energy had a search for lower electronic states. rev-vdW-DF2's also tested for a magnet, and the other methods have spin only where it found one. Wavenumbers are with the slab held still, so by the reduced mass the stretch of a bond to one of its atoms is too low, by up to about half where that atom is much the lighter. Reactants and products are each at their lowest found, and apart, from runs that aren't among those timed here. For a metal complex that any cycle doses, a whole silane, H2, O2, O3 and N2O, that is only among the forms in which it lands from the gas. Atoms count as bonded within 1.22 times the sum of their covalent radii plus 0.1 Å, and hollows of different stacking aren't told apart.", "search": "The learned potential PET-MAD began 18 scans and 40 guesses with the bonds half made, and refined the lowest, which it also tried at 24 other places. Another learned potential climbed from 32 copies of the lowest tops. DFT tried 2 of the lowest paths, and a lower one may exist. Moves between sites and conformers are taken to be faster than the step. One calculator jumped between all these structures, which is the likely cause of any warning on its trajectory's energy.", "known_errors": ["Against 15 barriers of small molecules on Ru, Rh, Ir and NiAl, derived from measurements (three are those of functionals that match molecular beams, one of them RPBE), the mean absolute error was 0.41 eV (46% of the mean size) in rev-vdW-DF2, 0.50 (55%) in r²SCAN+rVV10, 0.35 (39%) in optB88-vdW and 0.16 (18%) in RPBE. On average rev-vdW-DF2 put the 7 from the gas 0.56 eV (77%) too low, the 5 splittings on the surface 0.29 eV (31%) too low and the 3 recombinations 0.28 eV (22%) too high. In rev-vdW-DF2, 29 differences between them of over 0.2 eV (0.87 on average) were 58% off, and 86% had the right sign. So rev-vdW-DF2 missed our pass mark (0.2 eV and 25%, with differences under 50% off and 85% right in sign). RPBE met it. Trends between faces are barely tested. No measured case had a halogen, a precursor or a large ligand, or was on Mo or a silicide.", "In all 26 whole reactions that were checked against tabulated enthalpies (of metal halides, carbonyls and RuO₄), all four methods put the way from the gaseous precursor to the film too far uphill, by a mean 1.6 to 1.9 eV a molecule (47% to 57% of the mean size). Their spread doesn't show this error, and how it's shared among the steps is unknown.", "A random 162 steps were searched again on PET-MAD alone, about three times as hard and from another seed. In rev-vdW-DF2 its top was over 0.1 eV lower (about 14% of a typical barrier) in 24, and that much higher in 11. Only 10 of the lower ones were converged saddles that lead to the products, and those were at most 0.5 eV lower.", "As a test of the program alone, VASP made r²SCAN+rVV10 single points on the same structures for 1099 steps of smaller fragments without spin. Its barriers differed from our DFT code's by a mean 0.004 eV (0.6% of their mean size), and by at most 0.03."], "outcome": "The top is a saddle that was converged on DFT's forces, with a negative curvature along its mode. DFT relaxations from its two sides gave the structures before and after it. Those could stop at 0.05 eV/Å, so either may be a shelf and no true minimum. It's the highest point of a path of several stages, not all of which DFT followed.", "top_above_the_reactants_eV": {"rev-vdW-DF2": 0.91, "r²SCAN+rVV10": 0.97, "optB88-vdW": 0.89, "RPBE": 0.49, "range": "0.48 eV, 59% of their mean size (0.08 eV without RPBE)"}, "reaction_energy_eV": {"rev-vdW-DF2": -0.66, "r²SCAN+rVV10": -0.66, "optB88-vdW": -0.57, "RPBE": -0.97, "range": "0.40 eV, 56% of their mean size (0.09 eV without RPBE)", "signs": "agree"}, "rates": {"about": "By transition-state theory, at kT/h over the highest in free energy of the top and the two sides, with no tunnelling, diffusion or count of equivalent paths. Where two fragments meet, a constant is per site, and is to be multiplied by both coverages. The adsorbate's atoms vibrate harmonically on a rigid slab, with imaginary modes and those under 50 cm⁻¹ raised to that, which understates the entropy of what is loosely bound.", "°C": [200, 300, 400], "forward": {"rev-vdW-DF2_zero_point_change_to_the_top_eV": 0.11, "rev-vdW-DF2_prefactor_over_the_top_at_300_°C_per_s": "1.6e+14", "log10_rate_constant_per_s": {"rev-vdW-DF2": [3.3, 5.3, 6.6], "r²SCAN+rVV10": [2.7, 4.8, 6.2], "optB88-vdW": [3.5, 5.4, 6.8], "RPBE": [7.8, 9.0, 9.8], "range": [5.1, 4.2, 3.6], "range_without_RPBE": [0.8, 0.6, 0.6]}}, "backward": {"rev-vdW-DF2_zero_point_change_to_the_top_eV": -0.02, "rev-vdW-DF2_prefactor_over_the_top_at_300_°C_per_s": "7.9e+12", "log10_rate_constant_per_s": {"rev-vdW-DF2": [-3.7, -0.8, 1.3], "r²SCAN+rVV10": [-4.2, -1.2, 0.9], "optB88-vdW": [-2.5, 0.2, 2.1], "RPBE": [-2.5, 0.2, 2.1], "range": [1.7, 1.4, 1.2], "range_without_RPBE": [1.7, 1.4, 1.2]}}}, "in_rev-vdW-DF2": {"apart": {"Ti(N(CH3)2)4*": "Ti to 1 Si; N to 1 Si (×2)", "H*": "H to 1 Si", "Ti(N(CH3)2)3*": "Ti to 3 Si and 1 Ti; N to 1 Si (×2)", "HN(CH3)2*": "N to 1 Si"}, "along_the_path": {"before": {"eV_against_the_top_on_the_structures_mesh": -0.34, "parting_Ti1–N33_Å": 2.18, "forming_N33–H38_Å": 1.06, "bonded": "Ti to 2 Si; N to 1 Si (×2)"}, "top": {"eV_against_the_top_on_the_structures_mesh": 0.0, "parting_Ti1–N33_Å": 2.96, "forming_N33–H38_Å": 1.03, "bonded": "Ti to 2 Si and 1 Ti; N to 1 Si (×2)"}, "after": {"eV_against_the_top_on_the_structures_mesh": -0.74, "parting_Ti1–N33_Å": 4.66, "forming_N33–H38_Å": 1.03, "bonded": "Ti to 2 Si and 1 Ti; N to 1 Si (×2)"}}, "at_the_top": {"bonds_to_the_slab_Å": {"Ti1–Si(s)": [2.77, 2.88], "Ti1–Ti(s)": [3.07], "N6–Si(s)": [1.88], "N15–Si(s)": [1.95]}, "own_bonds_Å": {"Ti1–N6": 2.18, "C2–N6": 1.48, "N6–C7": 1.48, "Ti1–N15": 2.12, "C11–N15": 1.47, "N15–C16": 1.48, "Ti1–N24": 1.94, "C20–N24": 1.45, "N24–C25": 1.45, "C29–N33": 1.47, "N33–C34": 1.47}, "bader_charge_e": -0.22, "bader_charges_e": {"Ti1": 1.63, "C2": 0.27, "N6": -1.36, "C7": 0.3, "C11": 0.3, "N15": -1.34, "C16": 0.29, "C20": 0.35, "N24": -1.09, "C25": 0.34, "C29": 0.3, "N33": -0.99, "C34": 0.32}, "work_function_eV": {"clean": 4.95, "with_it": 3.67}, "d_band_centre_of_the_bonded_atoms_when_clean_eV": 1.02, "moment_of_the_cell_μB": 0.47, "largest_move_of_a_slab_atom_Å": 0.12, "wavenumbers_cm-1": "69i 42 49 60 62 66 90 99 114 115 124 135 145 155 172 188 197 205 217 222 232 250 260 262 273 281 295 306 315 324 339 348 363 404 442 452 495 499 540 845 875 883 927 931 997 1008 1010 1038 1046 1047 1059 1063 1091 1095 1097 1100 1119 1123 1133 1153 1193 1195 1217 1226 1374 1379 1381 1384 1398 1400 1403 1405 1406 1409 1412 1418 1420 1421 1428 1431 1435 1437 1440 1444 1447 1448 1454 1460 1465 2850 2865 2877 2885 2888 2899 2906 2910 2911 2914 2947 2964 2967 2969 2969 2976 2985 3008 3014 3030 3035 3038 3048 3053 3179", "structure_Å": "Ti1 0.00 0.00 2.00; C2 -2.48 1.42 2.50; H3 -1.78 2.16 2.08; H4 -3.49 1.73 2.18; H5 -2.42 1.43 3.59; N6 -2.18 0.06 1.99; C7 -3.04 -0.90 2.71; H8 -4.09 -0.56 2.65; H9 -2.76 -0.96 3.77; H10 -2.99 -1.89 2.25; C11 -0.47 -3.04 2.48; H12 -0.73 -2.92 3.55; H13 -1.39 -2.96 1.88; H14 -0.08 -4.06 2.33; N15 0.53 -2.05 2.05; C16 1.81 -2.33 2.73; H17 2.61 -1.74 2.27; H18 2.07 -3.39 2.62; H19 1.74 -2.08 3.81; C20 -0.19 -0.44 5.05; H21 -0.32 -1.49 4.77; H22 -1.09 -0.13 5.62; H23 0.67 -0.38 5.75; N24 0.02 0.40 3.89; C25 0.16 1.79 4.28; H26 0.25 2.45 3.40; H27 1.06 1.94 4.91; H28 -0.71 2.14 4.87; C29 2.79 2.66 2.73; H30 2.69 2.88 3.80; H31 3.78 3.02 2.39; H32 2.02 3.22 2.18; N33 2.65 1.21 2.51; C34 3.57 0.50 3.41; H35 4.52 1.07 3.55; H36 3.84 -0.48 3.00; H37 3.11 0.36 4.40; H38 2.96 1.01 1.54; Ti(s) 0.15 0.44 -1.03; Si(s) -2.17 0.02 0.11; Si(s) 0.78 -1.89 0.12"}}, "notes": ["Ti(N(CH3)2)4* is taken as it lands from the gas, with no full bond from its Ti to the slab. A form with one may be much lower, and may be the one in which it lands on another face.", "Whatever has over nine atoms other than H is in a wider cell than the rest. Each energy is taken against its own cell's clean slab.", "The top's structure and vibrations were found without spin. Its single point has spin, which lowers it by 0.03 eV in rev-vdW-DF2."], "run_times": ["a search for a fragment's poses with the learned potential PET-MAD (163 atoms): 1,872 s on 16 vCPUs (AMD EPYC).", "a search for a step's saddles with the learned potential PET-MAD (164 atoms): 3,981 s on 16 vCPUs (Intel Xeon).", "rev-vdW-DF2 search for a saddle and its ends in our DFT code, with the learned potential PET-MAD choosing the steps (164 atoms): 1,758 s on 16 vCPUs (AMD EPYC).", "rev-vdW-DF2 relaxation of a slab in our DFT code (126 atoms): 64 s on 16 vCPUs (AMD EPYC).", "rev-vdW-DF2 single point on a slab in our DFT code, with a search for lower electronic states, 3 runs (126 to 164 atoms): 142 to 405 s each on 16 vCPUs (AMD EPYC, Intel Xeon).", "r²SCAN+rVV10 single point on a slab in our DFT code, with a search for lower electronic states, 2 runs (126 to 164 atoms): 318 to 569 s each on 16 vCPUs (AMD EPYC, Intel Xeon).", "optB88-vdW single point on a slab in our DFT code, with a search for lower electronic states, 2 runs (126 to 164 atoms): 140 to 579 s each on 16 vCPUs (Intel Xeon).", "RPBE single point on a slab in our DFT code, with a search for lower electronic states, 2 runs (126 to 164 atoms): 38 to 322 s each on 16 vCPUs (AMD EPYC, Intel Xeon).", "searches for saddles and their ends with a learned potential, and not DFT (164 atoms): 26 s on one shared H100.", "rev-vdW-DF2 force constants of an adsorbate by finite differences in our DFT code, 7 runs (164 atoms): 1,187 to 3,164 s each on 16 vCPUs (AMD EPYC, Intel Xeon)."]}